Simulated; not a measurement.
{"formula": "CuMnTeS", "space_group": "R3m", "property": "plasma frequency and Fermi velocity", "method": {"name": "r²SCAN", "program": "The DFT code and BoltzTraP2 26.3.1", "known_error": "In our tests on 28 metals, its plasma frequencies missed the measured ones by 13% in the median and were mostly too high, most of all in the magnets Fe and FeSn, at 1.7 and 2.6 times the measured."}, "notes": ["BoltzTraP2 interpolated the bands from 826 irreducible k-points. The sums over the Fermi surface are at 300 K, without spin–orbit coupling, averaged over magnetic domains. The plasma frequency is Drude's, unscreened. All electrons are taken to have one mean free path λ, which isn't calculated. Correlations that make electrons heavier are left out.", "These are the figures of the magnetic order that is given, and can change much with that order.", "The remaining notes are on the crystal's structure and ground state.", "A non-collinear magnetic order, of which none was calculated, may be lower.", "Without a U, r²SCAN can turn an insulating sulfide or selenide with moments into a metal, as r²SCAN did GaV₄S₈ in our tests, though most such metals had no gap in HSE06 either.", "r²SCAN can give a metal moments that are too large, or that the real one lacks, and can choose the wrong order."], "caution": "The crystal's structure or ground state is in some doubt; see the notes after the results.", "structure": {"cell": {"a": 3.969, "c": 20.346}, "sites": [["Cu", "3a", 0, 0, 0], ["Mn", "3a", 0, 0, 0.4779], ["Te", "3a", 0, 0, 0.6132], ["S", "3a", 0, 0, 0.1112]], "relaxed_in": "r²SCAN", "starting_structure": "a calculated one from the Alexandria database"}, "values": {"plasma_frequency_eV": 2.78, "rms_fermi_velocity_1e5_m_per_s": 3.69, "resistivity_times_mean_free_path_1e-16_ohm_m2": 25.6, "lowest_plasma_frequency_eV": 1.83, "highest_plasma_frequency_eV": 3.15, "resistivity_times_mean_free_path_along_best_axis_1e-16_ohm_m2": 20.2, "resistivity_times_mean_free_path_along_worst_axis_1e-16_ohm_m2": 54.4}, "ground_state": {"method": "r²SCAN", "program": "dft", "energy_above_hull_meV_per_atom": 77, "magnetic_order": "antiferromagnetic"}, "notes_on_the_results": {"notes": ["The plasma frequency is 3.15 eV in the ab plane and 1.83 along c, with a root mean square of 2.78. On their own k-mesh, these sums have 0.50 states per eV and atom at the Fermi level.", "The resistivity times λ is 20.2 × 10⁻¹⁶ Ω m² in the ab plane and 54.4 along c, with a harmonic mean of 25.6.", "The remaining notes are on the crystal's structure and ground state.", "In its magnetic order, a distortion strains the crystal by up to 1.5% and shifts atoms by up to 0.01 Å, which is averaged out in the structure that is given."]}, "run_times": {"this_property": ["r²SCAN single point with band energies, 6 runs (8 atoms, 1,568 k-points, spin-polarised): from 54 s (bands at 113 k-points) to 1.8 min (bands at 413 k-points) on 16 vCPUs (AMD EPYC), summing to 7.7 min.", "BoltzTraP2, band interpolation and Boltzmann transport, 3 runs (8 atoms, 8 bands): from 4 s (113 irreducible k-points) to 6 s (826 irreducible k-points) on 4 vCPUs (Intel Xeon), summing to 14 s.", "Together these used 2.1 vCPU-hours."]}}